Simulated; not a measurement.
{"formula": "CoMnFe(PO4)3", "space_group": "Pm", "property": "band gap", "method": {"name": "HSE06, without phonons or spin–orbit coupling", "program": "dft", "known_error": "In our tests on 44 magnetic insulators of 3d metals, HSE06 missed the measured gap, mostly an edge of absorption, by 0.7 eV on average, and was usually too wide."}, "notes": ["The least direct gap is taken within one spin.", "Coordinates of k are in the reciprocal axes of the conventional cell.", "The remaining notes are on the crystal's structure and ground state.", "r²SCAN+U can choose the wrong magnetic order, or give one to a crystal that really has none."], "caution": "The crystal's structure or ground state is in some doubt; see the notes after the results.", "structure": {"cell": {"a": 9.694, "b": 5.861, "c": 14.403, "beta": 90.25}, "sites": [["Co", "1a", 0.0017, 0, 0.0063], ["Co", "1a", 0.0028, 0, 0.673], ["Co", "1a", 0.0032, 0, 0.3412], ["Co", "1b", 0.0432, 0.5, 0.5071], ["Mn", "1a", 0.4921, 0, 0.7976], ["Mn", "1a", 0.4894, 0, 0.4656], ["Mn", "1b", 0.5573, 0.5, 0.632], ["Mn", "1b", 0.5566, 0.5, 0.3004], ["Fe", "1a", 0.5002, 0, 0.1381], ["Fe", "1b", 0.0452, 0.5, 0.1759], ["Fe", "1b", 0.0481, 0.5, 0.8424], ["Fe", "1b", 0.5531, 0.5, 0.9712], ["P", "1a", 0.1779, 0, 0.1924], ["P", "1a", 0.1784, 0, 0.5275], ["P", "1a", 0.1805, 0, 0.8583], ["P", "1a", 0.6795, 0, 0.6234], ["P", "1a", 0.6817, 0, 0.9562], ["P", "1a", 0.6805, 0, 0.2921], ["P", "1b", 0.367, 0.5, 0.4569], ["P", "1b", 0.3685, 0.5, 0.7883], ["P", "1b", 0.3706, 0.5, 0.1235], ["P", "1b", 0.8684, 0.5, 0.0291], ["P", "1b", 0.8659, 0.5, 0.3623], ["P", "1b", 0.8691, 0.5, 0.6941], ["O", "1a", 0.1517, 0, 0.0879], ["O", "1a", 0.1527, 0, 0.754], ["O", "1a", 0.151, 0, 0.4225], ["O", "1a", 0.3321, 0, 0.2101], ["O", "1a", 0.3346, 0, 0.5427], ["O", "1a", 0.3358, 0, 0.8752], ["O", "1a", 0.6518, 0, 0.3958], ["O", "1a", 0.6538, 0, 0.7278], ["O", "1a", 0.6578, 0, 0.0604], ["O", "1a", 0.8359, 0, 0.6085], ["O", "1a", 0.8354, 0, 0.2764], ["O", "1a", 0.8386, 0, 0.94], ["O", "1b", 0.2108, 0.5, 0.4417], ["O", "1b", 0.2141, 0.5, 0.7698], ["O", "1b", 0.2169, 0.5, 0.107], ["O", "1b", 0.3954, 0.5, 0.5611], ["O", "1b", 0.3946, 0.5, 0.8923], ["O", "1b", 0.3973, 0.5, 0.2283], ["O", "1b", 0.7099, 0.5, 0.3803], ["O", "1b", 0.7133, 0.5, 0.7091], ["O", "1b", 0.7149, 0.5, 0.0486], ["O", "1b", 0.8897, 0.5, 0.2587], ["O", "1b", 0.8942, 0.5, 0.9255], ["O", "1b", 0.8966, 0.5, 0.5897], ["O", "2c", 0.1052, 0.2044, 0.242], ["O", "2c", 0.1093, 0.2049, 0.5772], ["O", "2c", 0.1095, 0.2049, 0.9078], ["O", "2c", 0.4363, 0.2954, 0.4069], ["O", "2c", 0.4404, 0.2951, 0.7394], ["O", "2c", 0.4437, 0.2957, 0.0747], ["O", "2c", 0.6093, 0.2025, 0.241], ["O", "2c", 0.6103, 0.2045, 0.5734], ["O", "2c", 0.6122, 0.2068, 0.908], ["O", "2c", 0.9371, 0.295, 0.4124], ["O", "2c", 0.9389, 0.2958, 0.7444], ["O", "2c", 0.9416, 0.296, 0.079]], "relaxed_in": "r²SCAN+U (U = 2.3 eV on Co, 1.7 eV on Mn and 2.5 eV on Fe)", "starting_structure": "a calculated one from the Materials Project"}, "values": {"band_gap_eV": 2.31, "gap_type": "indirect", "valence_top_at": "zone-boundary point k = (0.5, 0, −0.5)", "conduction_bottom_at": "zone-boundary point k = (0.5, 0.5, −0.5)", "least_direct_gap_eV": 2.34, "least_direct_gap_at": "zone-boundary point k = (0.5, 0, −0.5)", "sizes_of_the_largest_moments_within_atomic_spheres_μB": {"Fe": 4.02, "Mn": 3.29, "Co": 3.06, "O": 0.15}}, "ground_state": {"method": "r²SCAN+U", "program": "dft", "energy_above_hull_meV_per_atom": 30, "band_gap_eV": 0.98, "magnetic_order": "ferrimagnetic", "kind_of_order_is_decided_in_this_method": false}, "notes_on_the_results": {"notes": ["Both edges belong to the majority spin.", "The remaining notes are on the crystal's structure and ground state.", "In rougher runs, whose k-points may differ, another magnetic order lies only 3.8 meV per Co or Mn or Fe atom above the one that is given, and has a gap in r²SCAN+U that is about 0.5 eV narrower."]}, "run_times": {"this_property": ["HSE06 single point with band energies (72 atoms, 8 k-points, bands at 4 k-points, spin-polarised): 5.3 min on 32 vCPUs (Intel Xeon)."]}}